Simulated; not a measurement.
{"formula": "La6YMg", "space_group": "P4/mmm", "property": "Bader charges", "method": {"name": "r²SCAN, with Bader's analysis of the density", "program": "our DFT code", "known_error": "In our tests on over 100 crystals, our DFT code's and VASP's mean charges of an element differed by 0.01 e in the median, and by about 0.3 e at most, in perchlorates, where our DFT code's match a calculation with all the electrons."}, "notes": ["Sites are numbered by element in the order of the structure's list, and are given only where an element's atoms differ by 0.05 e or more.", "A Bader charge is not an oxidation state: in a salt it's usually smaller, and in an alloy it also counts how the atoms share the space.", "Our own script averages the atoms' charges, and gives any maximum of the density on a bond between two like atoms of a non-metal or metalloid to those atoms."], "caution": "Some of these results are doubtful; see the notes after them.", "structure": {"cell": {"a": 5.229, "c": 10.527}, "sites": [["La", "1a", 0, 0, 0], ["La", "1b", 0, 0, 0.5], ["La", "4i", 0, 0.5, 0.2531], ["Y", "1c", 0.5, 0.5, 0], ["Mg", "1d", 0.5, 0.5, 0.5]], "relaxed_in": "r²SCAN", "starting_structure": "a calculated one from the Alexandria database"}, "values": {"mean_charges_e": null}, "ground_state": {"method": "r²SCAN", "program": "our DFT code", "energy_above_hull_meV_per_atom": 26, "magnetic_order": "antiferromagnetic"}, "notes_on_the_results": {"notes": ["A run for this analysis departs from the ground state's: a moment differs by 0.56 μB. So one of the two isn't converged, or they are in different states. For that reason its figures, which follow, don't count as the crystal's values.", "Bader charges, in e, as each element's mean: La +0.08, Y +0.13 and Mg −0.59.", "Where an element's atoms differ, their charges by site are: La1 +0.03, La2 +0.12 and La3 +0.08.", "The atoms' regions have mean volumes, in Å³, of: La 37.1, Y 33.2 and Mg 32.1.", "The remaining notes are on the crystal's structure and ground state.", "Only some starts reach its moments, and DFT often gives such a metal moments that the real one lacks, so this one's may not be real."]}, "run_times": {"this_property": ["Our DFT code, r²SCAN single point with Bader charges, 2 runs (16 atoms, 147 k-points, spin-polarised): 49 to 50 s each on 16 vCPUs (AMD EPYC)."]}}